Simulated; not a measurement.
{"formula": "HgCd2Te3", "space_group": "Cmc2_1", "property": "relaxed structure and formation energy", "method": {"name": "r²SCAN+rVV10", "program": "dft", "known_error": "On compounds with a large volume per atom in our tests, it missed measured formation enthalpies by 0.06 eV per atom and volumes by 1.7% on average. Its competing phases and elements may have used one too. Put on one zero, their energies agreed within 0.13 meV per atom in nine of ten, but about one magnetic run in fifty ended in another state."}, "notes": ["A learned potential took the relaxation's first steps, and DFT finished it. No distortion of lower symmetry was looked for, except any that an order of spins or orbitals brings, so the crystal may be unstable against one.", "The values with spin–orbit coupling rest on a further run, with no atom moved. All the others leave it out.", "The hull is built from a list of measured and predicted phases of these elements, in the same method. Most of those were relaxed by a learned potential and then loosely by DFT, which in a few left the potential's cell as it was.", "A label such as Te1 counts that element's sites, in the structure's order.", "The formation energy is relative to solid Hg, hcp Cd and trigonal Te.", "Its two gaps alone don't show whether spin–orbit coupling has inverted the bands.", "Without spin–orbit coupling, a narrow gap in r²SCAN+rVV10 of a compound of Sb, Te, Hg or Tl can be too wide as well as too narrow.", "With spin–orbit coupling a gap in r²SCAN+rVV10 is usually too narrow, unless the bands are inverted, so it needn't be nearer the real one than the gap without."], "caution": "Some of these results are doubtful; see the notes after them.", "structure": {"cell": {"a": 13.802, "b": 7.971, "c": 7.563}, "sites": [["Hg", "4a", 0, 0.1668, 0], ["Cd", "8b", 0.1669, 0.3333, 0.4988], ["Te", "4a", 0, 0.167, 0.374], ["Te", "8b", 0.1669, 0.3338, 0.8723]], "relaxed_in": "r²SCAN+rVV10", "before_relaxation": {"source": "a calculated one from the Open Quantum Materials Database", "space_group": "Cmc2_1", "cell": {"a": 14.026, "b": 8.078, "c": 7.665}, "sites": [["Hg", "4a", 0, 0.1587, 0], ["Cd", "8b", 0.1674, 0.3394, 0.4995], ["Te", "4a", 0, 0.174, 0.3749], ["Te", "8b", 0.1668, 0.3285, 0.8732]]}}, "values": {"formation_energy_eV_per_atom": -0.39, "energy_above_hull_meV_per_atom": 8, "cohesive_energy_eV_per_atom": 2.21, "band_gap_eV": 0.66, "gap_is_direct": true, "least_direct_gap_eV": 0.66, "density_g_per_cm3": 6.45, "volume_Å3_per_atom": 34.67, "magnetic_order": "none", "formation_energy_with_spin_orbit_eV_per_atom": -0.39, "band_gap_with_spin_orbit_eV": 0.41, "least_direct_gap_with_spin_orbit_eV": 0.41, "dimensions_of_bonding": 3, "is_polar": true, "nearest_neighbours_Å": {"Cd–Te": 2.82, "Hg–Te": 2.83}, "neighbours": {"Hg": "4 Te at 2.83 Å [HgTe₄ tetrahedron]", "Cd": "4 Te at 2.82 Å [CdTe₄ tetrahedron]", "Te1": "2 Cd at 2.82 Å and 2 Hg at 2.83 Å", "Te2": "3 Cd at 2.82 Å and 1 Hg at 2.83 Å"}, "lowest_mixture_of_other_formulas": [{"formula": "CdTe", "space_group": "F-43m", "share_of_atoms": 0.667, "formation_energy_eV_per_atom": -0.517, "structure_is_from": "the Materials Project"}, {"formula": "HgTe", "space_group": "F-43m", "share_of_atoms": 0.333, "formation_energy_eV_per_atom": -0.161, "structure_is_from": "the Materials Project"}], "energy_above_that_mixture_meV_per_atom": 8}, "notes_on_the_results": {"notes": ["With a gap as narrow as this crystal's, r²SCAN+rVV10 can put the wrong valley lowest, as it does in Ge.", "Through its 4 Te, Hg shares corners with 2 Hg (Hg–Te–Hg 110°) and 10 Cd. Through its 4 Te, Cd shares corners with 5 Hg and 7 Cd (Cd–Te–Cd 109 to 110°).", "Another structure of this formula, one from Alexandria in space group Cc, lies 4 meV per atom below the crystal, which counts as a tie, and has nearly the same volume.", "No moments survive from a start with parallel spins.", "The band gap is direct, at Γ."]}, "run_times": {"relaxation_and_ground_state": ["The learned potential PET-MAD, first guess at the structure, which DFT may not use (12 atoms): 15 s on 4 vCPUs (Intel Xeon).", "r²SCAN+rVV10 single point, 3 runs (12 atoms): from 21 s (36 k-points) to 32 s (3×3×3 k-mesh, spin-polarised) on 4 vCPUs (AMD EPYC), summing to 84 s.", "r²SCAN+rVV10 single point (12 atoms, 128 k-points): 13 s on 16 vCPUs (AMD EPYC).", "r²SCAN+rVV10 relaxation (12 atoms, 48 k-points, 5 steps): 16 s on 16 vCPUs (AMD EPYC).", "r²SCAN+rVV10 single point with band energies (12 atoms, 60 k-points, bands at 70 k-points): 22 s on 16 vCPUs (AMD EPYC).", "r²SCAN+rVV10 single point with band energies (12 atoms, 60 k-points, bands at 4 k-points): 30 s on 4 vCPUs (AMD EPYC).", "r²SCAN+rVV10+SOC single point with band energies, 2 runs (12 atoms, 36 k-points): 31 s (bands at 9 k-points) and 34 s (with a search for the band edges over many further k-points) on 16 vCPUs (AMD EPYC).", "Together these used 40 vCPU-minutes."]}}